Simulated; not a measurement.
{"material": "amorphous SiO₂/largely crystalline HfO₂ with an oxide layer of 50% Na and 50% Zr", "family": "dipole layers between amorphous silica and largely crystalline hafnia", "design": {"dopant": "Zr", "codopant": "Na", "share": 50}, "added_cations_1e14_per_cm2": {"Na": 3.63, "Zr": 3.63}, "method": "Learned potentials made this structure. NEP89 quenched the two films, and PET-MAD relaxed them, and then, with every mass set to 25 u, melted the middle of the stack at 5000 K, held it at 3200 K for 4.5 ps, cooled it to 1400 K in 9 ps and then to 100 K, and relaxed it. r²SCAN at 500 eV (PAW, Γ point, dipole correction) then relaxed it for up to 12 steps, towards 0.12 eV/Å. Atoms tagged 0 stayed where the potentials put them, and those tagged 2 moved as one body. The undoped stacks' and crystalline oxides' values were calculated beforehand in the DFT code, with the same PAW files. A threshold shift is the vacuum step of a blank, which is the same stack with a layer of HfO₂, less this stack's.", "check_against_measurements": "This method missed its check: for six elements, differences between mean shifts were 0.32 V off, where 0.25 was allowed and predicting no change gives 0.44. That supports a large change's direction, and not its size. The other quantities are unchecked. No measured shift was compared for Na. No measured shift was compared for Zr.", "limits": "There is no silicon channel, gate metal or fixed charge, and the layer was put at the interface by hand. The potentials have no explicit long-range electrostatics. PET-MAD's energies favour large dipoles more than r²SCAN's do, so it probably exaggerates differences between layers. The slab's free faces can set its gap. The melt's height is fixed by an assumed volume for each oxide, which the added thickness mostly repeats.", "note": "This is one small glass. Its step scatters from glass to glass by 0.6 to 1.2 V, depending on the layer, so only the mean of many is a prediction. A state's shares are as the DFT code divides it among the atoms, and another division would give other shares.", "zero_of_the_shifts": "The blank only adds HfO₂ to HfO₂, which should shift nothing, yet its vacuum step lies 0.26 ± 0.05 V from that of the stack with no layer, for an unknown cause. So the zero of these shifts is unsure by about that much, and those from the blank were mostly more negative than the measured ones.", "threshold_shift_of_all_cells_V": {"mean": -0.966, "standard_error": 0.083, "cells": 127, "mean_from_the_stack_with_no_layer": -0.701}, "r2SCAN": {"vacuum_step_hafnia_less_silica_eV": -0.564, "slab_gap_eV": 4.068, "highest_filled_state_shares": {"O": 0.95, "Si": 0.0, "Hf": 0.05, "Na": 0.0, "Zr": 0.0}, "lowest_empty_state_shares": {"O": 0.39, "Si": 0.02, "Hf": 0.11, "Na": 0.06, "Zr": 0.43}, "threshold_shift_V": -1.044, "largest_force_left_eV_per_angstrom": 0.071, "dopants": {"Na": {"effective_coordination_number": 4.4, "oxygen_bond_angstrom": 2.459, "share_of_its_oxygens_on_Si": 0.2, "share_of_its_oxygens_on_Hf": 0.73}, "Zr": {"effective_coordination_number": 4.86, "oxygen_bond_angstrom": 2.053, "share_of_its_oxygens_on_Si": 0.44, "share_of_its_oxygens_on_Hf": 0.5}}, "Si_O_Si_bridges": 43, "oxygens_on_one_Si": 10, "O_O_bonds": 0}, "structure_from_the_learned_potentials": {"cell_angstrom": [10.5, 10.5, 29.0], "elements": "O O O Si O Si O Si O O O Si Si O Si O Si O O Si O O O Si Si O O O Si Si O Si O Si O Si O Si O Si O O Si O Si O O O O Si O O O O O O O O O O Si O Si O Si O O O O O Si O Hf Hf O Hf O O O O O O Hf O Hf Hf O Hf O Hf O O O O O Hf Hf Hf O O Hf O Hf O O O O Hf Hf O O O Hf O O O Hf O O Hf O O O Hf O O O O O O Hf O Hf O O O Hf O O Hf O O Hf O Na O Zr O O O Zr Zr O O Na O Na Na Zr O O O", "tags": "111010011010001111101001000000111001010101100100101101010011110010001110222112122122121111221112111212121121212122121122212221212111212212121221111111111111111111", "positions_angstrom": [[2.169, 5.61, 9.948], [8.049, 10.135, 11.568], [4.628, 0.113, 10.005], [3.048, 6.274, 8.684], [6.053, 8.554, 12.553], [3.704, 4.766, 6.218], [3.866, 1.414, 7.729], [3.368, 0.375, 10.985], [0.959, 8.236, 12.714], [5.513, 8.206, 5.604], [5.684, 5.905, 10.079], [8.765, 9.824, 6.536], [5.03, 0.634, 8.546], [2.208, 0.648, 5.78], [2.253, 8.239, 11.756], [6.64, 8.359, 10.022], [5.701, 7.272, 9.236], [0.174, 6.174, 15.045], [8.572, 1.635, 10.021], [8.962, 6.721, 6.728], [6.752, 5.219, 12.323], [8.94, 5.704, 8.007], [10.147, 10.12, 5.692], [1.72, 6.122, 15.637], [7.987, 1.631, 8.523], [7.657, 6.452, 5.757], [0.04, 3.918, 9.164], [5.44, 9.821, 7.654], [5.764, 9.775, 6.047], [8.961, 4.293, 8.804], [3.173, 9.602, 12.014], [3.477, 5.67, 13.26], [2.07, 0.478, 10.028], [3.611, 1.467, 6.128], [2.461, 5.691, 5.615], [7.268, 8.716, 11.493], [8.666, 0.412, 7.726], [0.223, 2.786, 12.765], [1.766, 6.825, 7.862], [1.136, 9.774, 9.443], [6.324, 6.992, 7.801], [7.922, 4.424, 10.062], [3.902, 3.212, 11.251], [6.371, 1.542, 8.596], [6.106, 6.777, 6.196], [10.132, 1.396, 12.057], [8.414, 3.063, 7.874], [5.112, 5.533, 5.792], [1.744, 8.427, 10.201], [1.471, 6.856, 6.253], [4.781, 6.076, 14.124], [10.176, 10.029, 10.092], [4.819, 0.511, 5.452], [3.644, 4.334, 12.382], [8.879, 8.308, 7.132], [5.434, 3.449, 10.737], [3.632, 4.993, 7.839], [3.628, 3.132, 5.806], [2.416, 5.282, 14.423], [0.731, 3.911, 11.656], [9.272, 0.553, 10.976], [8.32, 7.596, 12.137], [1.202, 9.896, 6.198], [1.726, 8.403, 5.719], [6.504, 4.71, 10.828], [1.096, 9.805, 7.803], [4.09, 7.516, 8.882], [7.354, 10.024, 5.72], [9.536, 3.486, 13.594], [2.706, 3.209, 10.126], [1.364, 4.178, 10.17], [10.402, 6.494, 5.986], [4.013, 9.425, 23.114], [9.27, 9.42, 23.126], [5.16, 0.672, 23.548], [3.394, 9.439, 19.374], [0.324, 0.666, 16.368], [0.233, 2.42, 21.73], [1.525, 0.828, 19.958], [5.485, 5.924, 21.729], [5.156, 4.175, 23.544], [6.443, 7.57, 19.947], [4.009, 5.922, 23.114], [8.016, 2.42, 21.543], [2.96, 2.544, 19.466], [1.351, 0.672, 22.012], [8.859, 4.478, 17.226], [0.296, 0.67, 18.441], [5.694, 5.531, 17.369], [5.482, 5.85, 19.307], [0.236, 9.422, 21.731], [8.011, 5.924, 21.543], [7.21, 3.722, 15.172], [6.505, 2.466, 17.63], [3.843, 7.138, 19.063], [1.346, 7.671, 22.008], [2.042, 2.192, 15.638], [0.142, 4.01, 17.93], [9.544, 2.308, 18.683], [2.72, 0.677, 23.487], [7.591, 2.503, 19.31], [10.413, 7.666, 23.542], [2.225, 5.907, 19.271], [5.155, 7.672, 23.545], [3.957, 2.886, 15.968], [3.992, 0.874, 19.277], [7.974, 0.672, 23.505], [5.712, 3.79, 16.405], [4.01, 2.422, 23.116], [2.011, 9.683, 17.918], [2.758, 5.919, 21.525], [2.358, 7.636, 15.627], [1.347, 4.17, 22.009], [2.764, 9.433, 21.526], [0.378, 3.549, 15.965], [5.491, 9.425, 21.735], [9.086, 4.544, 15.23], [3.89, 4.424, 19.304], [2.716, 4.173, 23.482], [9.268, 2.418, 23.126], [0.231, 5.919, 21.726], [9.522, 9.797, 19.094], [7.97, 7.673, 23.5], [6.601, 4.173, 22.025], [10.412, 4.169, 23.544], [2.811, 0.266, 15.37], [2.763, 2.42, 21.526], [1.401, 4.029, 19.834], [2.716, 7.674, 23.477], [9.45, 9.011, 14.628], [7.079, 9.324, 19.021], [8.137, 7.69, 18.089], [9.265, 5.918, 23.125], [1.74, 2.375, 17.821], [7.97, 4.171, 23.499], [8.02, 9.43, 21.544], [10.081, 7.826, 18.734], [10.417, 0.669, 23.546], [1.432, 7.778, 19.853], [6.605, 0.673, 22.029], [6.903, 0.716, 19.847], [5.49, 2.422, 21.736], [6.6, 7.673, 22.026], [1.964, 5.483, 17.136], [4.566, 9.753, 13.844], [3.766, 1.682, 11.857], [1.434, 9.452, 15.994], [7.52, 10.056, 17.081], [1.432, 2.328, 13.746], [0.109, 5.889, 18.762], [9.828, 7.489, 13.547], [6.551, 6.817, 13.568], [5.163, 9.288, 18.393], [3.115, 6.946, 12.263], [4.603, 7.406, 16.547], [8.287, 6.406, 14.624], [5.03, 0.705, 17.177], [8.496, 1.431, 15.974], [8.13, 8.422, 16.169], [10.402, 8.259, 16.9], [6.68, 4.199, 19.885], [6.397, 8.096, 15.27]]}, "structure_after_r2SCAN": {"cell_angstrom": [10.5, 10.5, 29.0], "elements": "O O O Si O Si O Si O O O Si Si O Si O Si O O Si O O O Si Si O O O Si Si O Si O Si O Si O Si O Si O O Si O Si O O O O Si O O O O O O O O O O Si O Si O Si O O O O O Si O Hf Hf O Hf O O O O O O Hf O Hf Hf O Hf O Hf O O O O O Hf Hf Hf O O Hf O Hf O O O O Hf Hf O O O Hf O O O Hf O O Hf O O O Hf O O O O O O Hf O Hf O O O Hf O O Hf O O Hf O Na O Zr O O O Zr Zr O O Na O Na Na Zr O O O", "tags": "111010011010001111101001000000111001010101100100101101010011110010001110222112122122121111221112111212121121212122121122212221212111212212121221111111111111111111", "positions_angstrom": [[2.168, 5.627, 9.947], [7.997, 10.174, 11.528], [4.599, 0.138, 10.004], [3.048, 6.274, 8.684], [5.942, 8.595, 12.412], [3.704, 4.766, 6.218], [3.866, 1.414, 7.729], [3.336, 0.404, 10.984], [0.897, 8.283, 12.658], [5.513, 8.206, 5.604], [5.696, 5.954, 10.086], [8.765, 9.824, 6.536], [5.03, 0.634, 8.546], [2.208, 0.648, 5.78], [2.224, 8.272, 11.755], [6.606, 8.447, 9.918], [5.691, 7.298, 9.219], [-0.056, 6.288, 14.851], [8.581, 1.658, 10.005], [8.962, 6.721, 6.728], [6.702, 5.248, 12.316], [8.94, 5.704, 8.007], [10.147, 10.12, 5.692], [1.46, 6.294, 15.502], [7.987, 1.631, 8.523], [7.657, 6.452, 5.757], [0.04, 3.918, 9.164], [5.44, 9.821, 7.654], [5.764, 9.775, 6.047], [8.961, 4.293, 8.804], [3.134, 9.639, 12.014], [3.366, 5.682, 13.257], [2.039, 0.504, 10.024], [3.611, 1.467, 6.128], [2.461, 5.691, 5.615], [7.195, 8.768, 11.404], [8.666, 0.412, 7.726], [0.059, 2.874, 12.684], [1.766, 6.825, 7.862], [1.125, 9.785, 9.443], [6.324, 6.992, 7.801], [7.902, 4.432, 10.051], [3.859, 3.243, 11.244], [6.371, 1.542, 8.596], [6.106, 6.777, 6.196], [10.089, 1.417, 12.028], [8.414, 3.063, 7.874], [5.112, 5.533, 5.792], [1.754, 8.442, 10.183], [1.471, 6.856, 6.253], [4.686, 5.942, 14.171], [10.156, 10.022, 10.087], [4.819, 0.511, 5.452], [3.54, 4.357, 12.364], [8.879, 8.308, 7.132], [5.388, 3.494, 10.733], [3.632, 4.993, 7.839], [3.628, 3.132, 5.806], [2.22, 5.416, 14.35], [0.657, 3.982, 11.612], [9.25, 0.56, 10.958], [8.218, 7.623, 11.992], [1.202, 9.896, 6.198], [1.726, 8.403, 5.719], [6.488, 4.732, 10.822], [1.096, 9.805, 7.803], [4.09, 7.516, 8.882], [7.354, 10.024, 5.72], [9.309, 3.572, 13.406], [2.671, 3.22, 10.11], [1.346, 4.204, 10.159], [10.402, 6.494, 5.986], [3.523, 9.665, 22.917], [8.78, 9.66, 22.93], [4.67, 0.912, 23.351], [2.961, 9.65, 19.189], [-0.076, 0.836, 16.191], [-0.257, 2.66, 21.533], [1.06, 1.07, 19.776], [4.995, 6.164, 21.532], [4.666, 4.414, 23.347], [6.01, 7.813, 19.74], [3.519, 6.161, 22.917], [7.526, 2.66, 21.346], [2.542, 2.775, 19.306], [0.861, 0.912, 21.815], [8.523, 4.704, 16.991], [-0.138, 0.845, 18.257], [5.296, 5.765, 17.198], [5.056, 6.071, 19.123], [-0.254, 9.661, 21.534], [7.521, 6.163, 21.346], [6.928, 3.919, 14.953], [6.129, 2.783, 17.405], [3.408, 7.39, 18.898], [0.855, 7.91, 21.811], [1.759, 2.352, 15.558], [-0.235, 4.189, 17.745], [9.109, 2.503, 18.478], [2.229, 0.916, 23.29], [7.159, 2.74, 19.111], [9.923, 7.906, 23.345], [1.802, 6.135, 19.11], [4.665, 7.912, 23.348], [3.647, 3.08, 15.823], [3.548, 1.095, 19.122], [7.484, 0.912, 23.308], [5.37, 4.093, 16.122], [3.52, 2.661, 22.919], [1.569, 9.886, 17.763], [2.268, 6.158, 21.328], [2.045, 7.822, 15.496], [0.857, 4.41, 21.812], [2.274, 9.672, 21.33], [0.046, 3.705, 15.795], [5.001, 9.665, 21.538], [8.818, 4.693, 15.019], [3.455, 4.671, 19.17], [2.226, 4.413, 23.286], [8.777, 2.657, 22.929], [-0.26, 6.159, 21.529], [9.075, 9.986, 18.896], [7.48, 7.912, 23.303], [6.111, 4.412, 21.828], [9.922, 4.409, 23.347], [2.488, 0.42, 15.33], [2.273, 2.659, 21.329], [0.963, 4.242, 19.648], [2.226, 7.914, 23.28], [9.303, 9.186, 14.469], [6.653, 9.554, 18.8], [7.701, 7.901, 17.863], [8.775, 6.158, 22.928], [1.35, 2.564, 17.664], [7.479, 4.411, 23.302], [7.529, 9.669, 21.347], [9.63, 7.988, 18.576], [9.927, 0.909, 23.35], [0.968, 7.999, 19.671], [6.115, 0.913, 21.832], [6.457, 0.956, 19.616], [5.0, 2.662, 21.539], [6.11, 7.913, 21.829], [1.615, 5.651, 16.998], [4.494, 9.799, 13.89], [3.733, 1.714, 11.849], [1.032, 9.643, 15.808], [7.15, 10.28, 16.845], [1.266, 2.47, 13.666], [-0.294, 6.082, 18.562], [9.679, 7.638, 13.421], [6.353, 6.883, 13.484], [4.741, 9.534, 18.171], [3.118, 6.998, 12.273], [4.292, 7.731, 16.477], [8.075, 6.632, 14.528], [4.66, 1.021, 17.06], [8.109, 1.691, 15.825], [7.839, 8.648, 15.98], [10.023, 8.409, 16.761], [6.23, 4.429, 19.698], [6.099, 8.26, 15.077]]}, "run_times": ["melt and quench of 2 cells with the learned potential PET-MAD, 64 runs (162 atoms): 2,088 to 6,656 s each on 4 vCPUs (AMD EPYC, Intel Xeon).", "r²SCAN relaxation, 127 runs (162 atoms): 109 to 982 s each on 16 vCPUs (AMD EPYC, Intel Xeon).", "HSE06 single point, 4 runs (162 atoms): 477 to 1,001 s each on 16 vCPUs (AMD EPYC, Intel Xeon)."]}